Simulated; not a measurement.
{"material": "amorphous Sb₂₅As₁₄Se₆₁", "family": "selector and phase-change alloys", "design": {"base": "Se", "second": "Sb", "second_percent": 25, "third": "As", "third_percent": 14, "fourth": null, "fourth_percent": 0}, "nominal_atomic_percent": {"As": 14.0, "Sb": 25.0, "Se": 61.0}, "method": "One cell of this glass. A learned potential (a NEP) made a melt of about 100 atoms at 1400 K. The DFT code then cooled it on r²SCAN+rVV10's own forces, from 1200 to 300 K at 14 K/ps under 0.3 GPa, at Γ, with large-core PAW datasets, a cutoff of 300 eV, a smearing of 0.15 eV, steps of 10 fs and a loose convergence of the electrons. It then relaxed the atoms and the volume at 0 K, with its usual datasets. One cell's values scatter about the glass's. The load was chosen to bring six trial glasses near their measured densities when a learned potential cooled them. So fast a quench leaves more disorder than a real glass has, and the composition may really crystallise or unmix. The DFT code calculated the cells in r²SCAN+rVV10 at Γ, without spin. A cell counts as relaxed if no force is over 0.15 eV/Å. A learned potential proposes how the ions follow a strain or a field, and directions in which it slides are pinned. That can leave one cell's modulus a fifth too high. The moduli are Voigt's averages, an upper bound. Neighbours are counted within 0.4 Å of the sum of their covalent radii but not across four-membered rings, and their means are over the atoms. The mean bond length averages each kind of bond's median. The formation energy is from the elements' crystals, in the same build and at the same cutoff but on their own k-meshes, with no correction. The electrons' responses are plain r²SCAN's. ε∞ and the Born charges are by perturbation theory, on a shifted 2×2×2 mesh. The spectrum is the DFT code's, of independent electrons on a 2×2×2 mesh, with the empty bands raised by HSE06's shift. Tauc's line is fitted where α is 100,000 to 400,000 per cm. The index is at 1550 nm, from that spectrum alone. The index leaves out the defects' absorption, below the Tauc gap or under 0.25 eV in r²SCAN. From that cut up to the foot of the range of Tauc's fit, or to 0.2 eV above the cut if that is higher, ε₂ is capped by a curve of Tauc's form, (1 − cut/E)², which is scaled to meet the spectrum there, so that ε₂ falls to zero with no step. That shape is a choice. The cut, and the share of ε₂ that the cap keeps, are the whole glass's. A nearly gapless cell's index can be a fifth from the others'. In plain r²SCAN this cell's gap is 1.23 eV at Γ, but 1.13 eV on the spectrum's mesh, so a gap at Γ overstates its band gap.", "check_against_measurements": "None of these values has been checked against measurements.", "atoms_in_the_cell": {"As": 14, "Sb": 24, "Se": 60}, "density_g_per_cm3": 4.848, "youngs_modulus_gpa": null, "mean_coordination": 2.408, "mean_bond_length_angstrom": 2.55, "formation_energy_ev_per_atom": -0.11, "static_dielectric_constant": 18.425, "refractive_index": 3.022, "tauc_gap_ev": 1.503, "bulk_modulus_gpa": null, "shear_modulus_gpa": null, "electronic_dielectric_constant": 9.119, "hse06_gap_between_levels_at_gamma_ev": 1.626, "failures": [], "structure_relaxed_by_dft": {"cubic_cell_side_angstrom": 14.395, "positions_angstrom": {"As": [[10.902, 9.579, 10.659], [11.445, 13.328, 11.769], [11.87, 2.117, 4.095], [6.869, 6.801, 4.638], [12.056, 5.978, 3.085], [6.32, 4.302, 11.058], [3.16, 5.324, 3.325], [1.635, 12.651, 13.145], [1.277, 13.416, 7.476], [4.937, 12.114, 3.276], [0.892, 11.973, 9.493], [10.772, 5.218, 1.097], [5.551, 9.701, 0.164], [13.619, 1.718, 12.656]], "Sb": [[9.204, 7.627, 11.863], [3.264, 3.473, 13.828], [11.458, 14.042, 1.156], [11.951, 13.384, 7.61], [3.568, 4.083, 8.152], [6.754, 1.378, 7.822], [4.969, 12.727, 9.002], [1.392, 12.553, 2.143], [11.869, 9.845, 5.514], [1.925, 8.862, 0.037], [8.405, 8.547, 7.609], [0.202, 7.183, 7.342], [3.509, 1.716, 3.179], [1.032, 8.781, 10.749], [8.528, 10.816, 4.25], [13.52, 5.517, 12.934], [11.872, 2.235, 9.81], [8.971, 5.095, 8.879], [4.168, 13.789, 5.349], [8.286, 2.194, 3.931], [7.963, 3.8, 14.296], [6.899, 10.308, 11.119], [6.789, 0.113, 0.859], [3.97, 8.362, 6.217]], "Se": [[13.92, 12.583, 6.068], [5.873, 12.487, 12.247], [13.519, 7.339, 9.706], [5.676, 6.492, 6.746], [5.426, 8.617, 12.438], [9.823, 8.584, 4.37], [4.391, 1.343, 12.717], [13.97, 4.606, 2.478], [1.197, 3.057, 12.182], [10.122, 11.313, 12.196], [4.261, 1.526, 8.551], [6.209, 2.608, 1.49], [10.05, 0.113, 13.457], [2.338, 7.231, 4.496], [11.587, 7.043, 14.09], [12.173, 3.37, 13.564], [10.213, 5.323, 11.149], [9.617, 10.494, 8.797], [4.031, 4.772, 10.696], [1.578, 13.737, 10.98], [6.508, 2.024, 11.968], [10.166, 1.039, 5.383], [8.5, 5.743, 1.612], [8.458, 11.25, 1.616], [11.203, 4.395, 4.69], [13.849, 0.252, 0.26], [7.893, 9.193, 0.663], [6.368, 5.475, 13.169], [13.727, 10.921, 2.206], [13.427, 1.066, 8.075], [0.61, 5.796, 0.732], [13.731, 9.469, 12.738], [6.514, 13.262, 6.86], [13.923, 9.356, 3.931], [13.741, 11.772, 13.286], [2.625, 3.544, 4.863], [1.636, 0.044, 4.102], [2.958, 10.776, 3.114], [2.567, 7.232, 8.352], [10.772, 2.047, 1.926], [5.269, 10.183, 9.062], [1.934, 2.16, 1.197], [7.664, 14.115, 3.285], [2.926, 10.672, 12.716], [5.582, 5.348, 3.198], [1.087, 3.785, 8.926], [6.382, 2.732, 5.674], [7.424, 7.564, 9.883], [4.41, 13.498, 1.35], [4.196, 7.952, 1.107], [10.982, 12.013, 4.538], [10.378, 3.122, 7.947], [14.336, 4.594, 7.062], [2.029, 7.079, 12.507], [10.318, 6.803, 7.475], [7.125, 13.32, 10.396], [10.214, 0.221, 10.067], [12.908, 11.809, 9.527], [6.081, 8.98, 4.159], [3.016, 11.867, 6.684]]}}, "notes_on_the_results": {"why_null": "Values of youngs_modulus_gpa, bulk_modulus_gpa and shear_modulus_gpa that aren't known to be sound are left out."}, "run_times": ["melt and quench on a learned NEP in LAMMPS, and an anneal on PET-MAD-S 1.6, of which only 4 hot melts are used here, 6 runs (98 to 102 atoms): 1,088 to 1,396 s each on 4 vCPUs (AMD EPYC).", "r²SCAN+rVV10 dynamics in the DFT code, for one of a quench's four stages, 16 runs (98 to 102 atoms): 187 to 305 s each on one H100.", "r²SCAN+rVV10 relaxation, 4 runs (98 to 102 atoms): 120 to 139 s each on 8 vCPUs (AMD EPYC).", "r²SCAN optical spectrum and HSE06 levels in the DFT code, 4 runs (98 to 102 atoms): 123 to 148 s each on 16 vCPUs (AMD EPYC).", "r²SCAN+rVV10 elastic constants in the DFT code, with the ions' moves proposed by the learned potential PET-MAD-S 1.6, 4 runs (98 to 102 atoms): 182 to 715 s each on 16 vCPUs (AMD EPYC, Intel Xeon).", "r²SCAN response to a field in the DFT code, 4 runs (98 to 102 atoms): 23 to 29 s each on one H100.", "r²SCAN+rVV10 force constants in the DFT code, along moves proposed by the learned potential PET-MAD-S 1.6, 4 runs (98 to 102 atoms): 126 to 176 s each on 16 vCPUs (AMD EPYC)."]}